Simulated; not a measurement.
{"material": "amorphous Si₇₇B₂₃ oxynitride with 50% N", "family": "silicate glasses and oxynitrides", "design": {"base": "Si", "second": "B", "second_percent": 23, "third": null, "third_percent": 0, "fourth": null, "fourth_percent": 0, "nitrogen": 50}, "nominal_atomic_percent": {"B": 9.17, "N": 30.06, "O": 30.06, "Si": 30.7}, "method": "One cell of this glass, which learned potentials quenched from the melt and DFT then relaxed. One cell's values scatter about the glass's. Springs kept the hot anions from pairing. So fast a quench leaves more disorder than a real glass has, and the composition may really crystallise or unmix. VASP then calculated the cells in r²SCAN+rVV10 at one k-point, without spin. A learned potential proposes how the ions follow a strain or a field, and directions in which it slides are pinned. That can leave one cell's modulus a fifth too high. The moduli are Voigt's averages, an upper bound. Neighbours are counted within 1.32 times the cation's usual distance to its three nearest anions, and their means are over the cations. The mean bond length averages each kind of bond's median. The formation energy is from the elements' crystals and molecules, with no correction. The electrons' responses are plain r²SCAN's. The spectrum is of independent electrons on a finer mesh, with the empty bands raised by HSE06's shift. Tauc's line is fitted where α is 30,000 to 200,000 per cm, and no gap is given where it ends well below the cells' lowest transitions. The index is at 633 nm, from ε∞ in a finite field, with that spectrum's dispersion.", "check_against_measurements": {"summary": "Against measurements on dense films and bulk glasses of oxides and oxynitrides, this method's mean error, and its root-mean-square error in a change, were: density 1% low and 5% (45 cases); Young's modulus 18% low and 21% (29 cases); index 1% high and 3% (34 cases); dielectric constant κ 3% low and 37% (76 cases); Tauc gap 13% low and 23% (31 cases, and 1 with no value). Over amorphous materials of all sorts, they were 1% high and 2% for 50 bond lengths, and 1% high and 13% for 53 coordination numbers. No formation energy or thermal conductivity was compared.", "properties": {"density": {"bar": "met", "least_change_taken_as_resolved": "12%"}, "Young's modulus": {"bar": "missed, with an error in a change of 21% (23% among films), against a bar of 11% and 64% for predicting no change", "least_change_taken_as_resolved": "26%"}, "refractive index": {"bar": "missed, with an error in a change of 4.1% among films, against a bar of 3.5% and 19% for predicting no change", "least_change_taken_as_resolved": "7%"}, "dielectric constant κ": {"bar": "missed, with an error in a change of 37% (45% among films), against a bar of 15% and 90% for predicting no change", "least_change_taken_as_resolved": "57%"}, "Tauc gap": {"bar": "missed, with an error in a change of 23%, against a bar of 9% and 39% for predicting no change", "least_change_taken_as_resolved": "26%"}, "mean bond length": {"bar": "missed, with an error in a change of 2.7% among films, against a bar of 2% and 22% for predicting no change", "least_change_taken_as_resolved": "4%"}, "mean coordination number": {"bar": "missed, with an error in a change of 13% (15% among films), against a bar of 10% and 69% for predicting no change", "least_change_taken_as_resolved": "17%"}}}, "caution": "Some of these results are doubtful; see the notes after them.", "atoms_in_the_cell": {"B": 9, "N": 31, "O": 31, "Si": 32}, "density_g_per_cm3": 2.568, "youngs_modulus_gpa": 132.451, "mean_coordination": 3.732, "mean_bond_length_angstrom": 1.647, "formation_energy_ev_per_atom": -1.807, "static_dielectric_constant": 5.765, "refractive_index": 1.751, "tauc_gap_ev": 5.317, "bulk_modulus_gpa": 99.864, "shear_modulus_gpa": 51.781, "electronic_dielectric_constant": 2.998, "hse06_gap_between_levels_at_gamma_ev": 3.796, "failures": [], "structure_from_the_learned_potential": {"cubic_cell_side_angstrom": 10.776, "positions_angstrom": {"B": [[5.159, 0.84, 8.647], [0.747, 5.78, 3.516], [1.922, 0.848, 6.154], [8.912, 2.381, 6.658], [2.319, 9.715, 1.613], [2.594, 7.057, 6.503], [5.466, 10.764, 4.56], [6.412, 1.952, 6.708], [5.746, 4.282, 1.639]], "N": [[1.172, 8.747, 1.238], [1.073, 0.941, 9.236], [8.942, 3.144, 5.486], [2.931, 8.379, 9.834], [5.357, 2.883, 1.341], [10.439, 4.986, 3.939], [9.79, 2.387, 7.762], [5.389, 6.966, 10.026], [2.544, 0.087, 0.881], [1.631, 6.206, 6.552], [5.382, 8.804, 8.071], [3.905, 0.102, 8.768], [1.017, 4.335, 8.596], [5.37, 3.948, 9.416], [6.851, 5.987, 8.384], [8.185, 8.003, 8.883], [1.164, 2.405, 1.116], [3.406, 2.55, 9.654], [5.933, 1.223, 9.824], [2.966, 9.256, 2.893], [1.631, 6.575, 3.095], [4.783, 0.738, 3.531], [8.465, 7.404, 4.065], [3.47, 4.165, 7.29], [3.973, 7.059, 1.4], [5.414, 5.175, 2.746], [4.549, 9.933, 5.283], [6.154, 3.099, 5.945], [0.551, 0.509, 6.353], [6.407, 5.199, 0.712], [3.074, 5.503, 9.837]], "O": [[2.243, 0.527, 4.789], [2.685, 1.487, 7.061], [10.566, 9.115, 9.784], [6.939, 2.402, 3.45], [8.916, 6.219, 2.03], [5.394, 9.552, 10.607], [8.402, 9.292, 6.153], [3.987, 6.975, 4.02], [3.524, 7.926, 6.5], [5.497, 1.285, 7.402], [8.646, 6.726, 6.497], [9.275, 0.52, 4.721], [7.773, 1.356, 6.661], [5.364, 5.516, 5.624], [7.975, 10.178, 10.327], [6.801, 10.765, 4.722], [9.414, 10.59, 8.201], [9.177, 8.937, 1.879], [0.246, 2.158, 4.074], [6.709, 7.748, 1.928], [6.607, 0.502, 1.558], [9.811, 3.347, 10.221], [0.782, 6.952, 9.714], [7.72, 4.811, 4.073], [9.341, 5.143, 8.383], [0.272, 10.216, 3.406], [3.764, 4.098, 4.64], [10.504, 0.192, 0.903], [0.893, 3.692, 6.012], [6.284, 7.946, 5.747], [0.707, 5.034, 0.497]], "Si": [[0.138, 0.584, 4.583], [4.584, 5.477, 4.157], [5.037, 2.567, 10.422], [0.243, 3.508, 0.509], [6.524, 10.718, 0.041], [10.658, 0.837, 7.967], [1.773, 4.614, 7.017], [8.439, 6.434, 8.072], [8.918, 5.779, 3.616], [7.897, 7.833, 5.587], [7.394, 3.362, 4.672], [9.043, 9.448, 9.326], [10.628, 9.692, 1.897], [8.274, 7.712, 2.378], [4.98, 8.69, 6.379], [1.153, 0.897, 0.398], [10.565, 3.502, 4.849], [5.838, 1.627, 2.471], [3.75, 6.977, 10.483], [4.656, 4.097, 6.048], [6.134, 5.378, 9.817], [10.155, 3.791, 8.678], [1.383, 5.484, 9.845], [1.171, 8.416, 10.327], [3.729, 4.113, 8.991], [4.27, 9.38, 9.389], [3.008, 7.508, 2.795], [2.682, 1.284, 8.737], [3.458, 10.447, 3.997], [5.648, 6.524, 1.607], [8.112, 10.746, 5.596], [6.426, 7.651, 8.824]]}}, "structure_relaxed_by_dft": {"cubic_cell_side_angstrom": 10.759, "positions_angstrom": {"B": [[5.15, 0.821, 8.626], [0.75, 5.781, 3.514], [1.928, 0.86, 6.144], [8.899, 2.386, 6.657], [2.327, 9.705, 1.605], [2.557, 7.075, 6.505], [5.464, 10.754, 4.556], [6.408, 1.937, 6.7], [5.749, 4.273, 1.642]], "N": [[1.168, 8.744, 1.229], [1.075, 0.947, 9.218], [8.931, 3.153, 5.49], [2.913, 8.358, 9.814], [5.358, 2.874, 1.337], [10.419, 4.977, 3.921], [9.771, 2.384, 7.76], [5.376, 6.95, 10.021], [2.543, 0.084, 0.864], [1.604, 6.213, 6.556], [5.357, 8.774, 8.055], [3.893, 0.088, 8.748], [1.015, 4.323, 8.596], [5.369, 3.941, 9.406], [6.83, 5.98, 8.358], [8.174, 7.983, 8.854], [1.191, 2.396, 1.142], [3.417, 2.531, 9.625], [5.919, 1.213, 9.807], [2.974, 9.248, 2.881], [1.609, 6.605, 3.087], [4.777, 0.755, 3.531], [8.446, 7.389, 4.043], [3.463, 4.185, 7.291], [3.96, 7.041, 1.407], [5.403, 5.17, 2.737], [4.541, 9.921, 5.272], [6.149, 3.096, 5.952], [0.565, 0.505, 6.345], [6.419, 5.188, 0.715], [3.062, 5.485, 9.842]], "O": [[2.234, 0.537, 4.77], [2.69, 1.513, 7.043], [10.56, 9.107, 9.739], [6.933, 2.398, 3.446], [8.904, 6.219, 2.0], [5.39, 9.526, 10.583], [8.396, 9.268, 6.139], [3.976, 6.96, 4.03], [3.474, 7.961, 6.488], [5.506, 1.24, 7.38], [8.637, 6.698, 6.472], [9.269, 0.528, 4.727], [7.77, 1.345, 6.653], [5.36, 5.512, 5.62], [7.963, 10.151, 10.304], [6.797, 10.745, 4.72], [9.393, 10.571, 8.171], [9.156, 8.937, 1.864], [0.252, 2.163, 4.06], [6.694, 7.75, 1.907], [6.604, 0.491, 1.561], [9.794, 3.323, 10.227], [0.767, 6.931, 9.718], [7.708, 4.798, 4.037], [9.322, 5.131, 8.398], [0.27, 10.202, 3.396], [3.766, 4.076, 4.634], [10.485, 0.204, 0.894], [0.905, 3.693, 6.004], [6.272, 7.932, 5.736], [0.69, 5.014, 0.513]], "Si": [[0.148, 0.586, 4.572], [4.578, 5.463, 4.15], [5.034, 2.556, 10.407], [0.227, 3.487, 0.553], [6.517, 10.698, 0.04], [10.641, 0.838, 7.956], [1.763, 4.625, 7.02], [8.42, 6.41, 8.046], [8.905, 5.769, 3.589], [7.885, 7.816, 5.568], [7.385, 3.36, 4.672], [9.03, 9.427, 9.295], [10.612, 9.685, 1.89], [8.257, 7.71, 2.361], [4.96, 8.673, 6.363], [1.156, 0.902, 0.381], [10.55, 3.501, 4.849], [5.833, 1.626, 2.467], [3.733, 6.96, 10.476], [4.651, 4.087, 6.052], [6.136, 5.368, 9.802], [10.141, 3.773, 8.681], [1.372, 5.463, 9.85], [1.166, 8.397, 10.306], [3.723, 4.106, 8.99], [4.252, 9.358, 9.378], [3.009, 7.502, 2.803], [2.681, 1.275, 8.713], [3.459, 10.445, 3.985], [5.641, 6.513, 1.587], [8.105, 10.732, 5.596], [6.411, 7.642, 8.815]]}}, "notes_on_the_results": {"known_limit": "Over the 6 cells of amorphous Si₇₇B₂₃ oxynitride with 50% N, 8 of the 56 B atoms have only two neighbours. The learned potential's fast quench often leaves such atoms, so boron's coordination here, and the properties that depend on it, needn't be a real glass's."}, "run_times": ["melt and quench on the learned potential PET-MAD-S 1.6, 6 runs (98 to 103 atoms): 6,803 to 7,421 s each on 4 vCPUs (AMD EPYC).", "r²SCAN+rVV10 relaxation in VASP, 6 runs (98 to 103 atoms): 209 to 447 s each on 16 vCPUs (AMD EPYC, Intel Xeon).", "r²SCAN response to a field in VASP, 4 runs (98 to 103 atoms): 685 to 1,490 s each on 16 vCPUs (AMD EPYC, Intel Xeon).", "r²SCAN+rVV10 force constants in VASP, 4 runs (98 to 103 atoms): 394 to 706 s each on 16 vCPUs (AMD EPYC, Intel Xeon).", "r²SCAN+rVV10 elastic constants in VASP, 6 runs (98 to 103 atoms): 473 to 1,357 s each on 16 vCPUs (AMD EPYC, Intel Xeon).", "HSE06 levels in VASP, 4 runs (98 to 103 atoms): 75 to 123 s each on 16 vCPUs (AMD EPYC, Intel Xeon).", "r²SCAN optical spectrum in VASP, 4 runs (98 to 103 atoms): 308 to 518 s each on 16 vCPUs (Intel Xeon)."]}